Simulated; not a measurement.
{"formula": "Cu3Au8", "space_group": "C2/m", "property": "optical response and colour of a metal", "method": {"name": "r²SCAN", "program": "dft", "known_error": "In our tests on 21 metals, its reflectance near 633 nm missed the measured one by 4 percentage points in the median, but by 19 to 28 in copper, TiN and AuAl₂, and in an earlier test by 38 in VN."}, "notes": ["The spectrum is that of independent particles, without local fields or spin–orbit coupling. The free electrons' damping isn't calculated, but taken as 0.1 eV. The transitions between bands are smeared by 0.1 eV, and their lifetimes, which would smooth peaks and dips, are left out.", "A reflectance is a flat surface's at normal incidence, and the colour is that of its mirror reflection in daylight. They and ε are means over polarisations. The film is free-standing and has that mean ε, and the sunlight is AM1.5G. The sphere is far smaller than the wavelength, and a value for a range is a mean over photon energy.", "r²SCAN puts the filled d bands of Cu and Au too high, so any transitions from them begin too low, in a true metal by some tenths of an eV.", "The lowest plasmon is taken as the first energy at which ε₁ rises through zero with an ε₂ under 2, or under 5 if that zero is sharp."], "values": {"unscreened_plasma_energy_of_free_electrons_eV": 7.95, "least_unscreened_plasma_energy_over_polarisations_eV": 7.41, "polarisation_of_plasmon_and_onset": "none, as they are those of the mean ε", "lowest_plasmon_eV": null, "interband_onset_eV": null, "reflectance_percent": {"450 nm": 50, "550 nm": 60, "633 nm": 71, "650 nm": 74}, "permittivity_at_633_nm": {"ε1": -9.1, "ε2": 6.9}, "interband_ε2": {"0.5 eV": 56, "0.75 eV": 22, "1 eV": 7.8, "1.25 eV": 4.1, "1.5 eV": 2.5, "2 eV": 6.4, "3 eV": 6.9, "5 eV": 4.8}, "plasmonic_quality_−ε1/ε2_at_633_nm": 1.3, "colour_CIELAB": {"L*": 83, "a*": 3, "b*": 11, "C*": 11}, "sunlight_absorbed_by_an_opaque_piece_percent": 22, "daylight_through_a_10_nm_film_percent": 44, "width_of_hyperbolic_range_eV": 0.0, "absorption_of_a_small_sphere_in_water_um2_per_um3": {"400 to 700 nm": 31, "700 to 1350 nm": 1.4}, "mean_interband_ε2_from_800_to_2500_nm": 15}, "structure": {"cell": {"a": 9.19, "b": 3.79, "c": 10.549, "beta": 106.18}, "sites": [["Cu", "2a", 0, 0, 0], ["Cu", "4i", 0.0895, 0, 0.6326], ["Au", "4i", 0.1917, 0, 0.2773], ["Au", "4i", 0.2819, 0, 0.9129], ["Au", "4i", 0.3718, 0, 0.5449], ["Au", "4i", 0.4556, 0, 0.1842]], "relaxed_in": "r²SCAN", "starting_structure": "a calculated one from the Alexandria database"}, "ground_state": {"method": "r²SCAN", "program": "dft", "energy_above_hull_meV_per_atom": 21, "magnetic_order": "none"}, "notes_on_the_results": {"notes": ["The free electrons' plasma energy is 7.95 eV (8.2 at 20° from c, 8.2 at 36° from a and 7.4 along b). The mean ε₁ first rises through zero at 5.51 eV, but with an ε₂ of 4.3 that is too damped to count as a plasmon. With such a loss a zero counts only if its width is under a fifth of its energy, and this one's width is more than that energy. The mean ε has no plasmon up to 21 eV.", "Up to 8 eV, the mean ε₂ of the transitions between bands has a local peak of 7.4 at 2.4 eV. It is already over 1 at 0.3 eV, the lowest energy that is looked at, so no onset is given.", "At 633 nm, depending on the polarisation, the reflectance runs from 68 to 72%, a contrast of 4 points.", "The absorption of a small sphere of it in water has no strong, clear peak between 0.5 and 5 eV, but rises to 82 μm² per μm³ by 5 eV. The sphere's plasmon needs ε₁ near −3.5 and a small ε₂.", "From 5.46 eV to 5.58 eV, ε₁ is negative for one polarisation and positive for another. But to count as hyperbolic it has to be larger in size than ε₂ in both, and no such range is 0.05 eV wide. Within that stretch it comes nearest at 5.53 eV, where ε is −0.09 + 4.2i at 49° from c and 0.08 + 4.4i along b."]}, "run_times": {"this_property": ["r²SCAN single point with independent-particle optics (11 atoms, 400 k-points, 100-point k-mesh for the optics, 161 bands, k·p interpolation between the k-points): 2.1 min on 16 vCPUs (Intel Xeon)."]}}